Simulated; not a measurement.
{"material": "amorphous In₀.₆Ti₀.₄O₁.₇ on GaN", "family": "amorphous insulators on GaN and silicon carbide", "design": {"channel": "GaN", "host": "In", "guest": "Ti", "share": 0.4, "nitrogen": 0}, "what": "one periodic stack of amorphous In₀.₆Ti₀.₄O₁.₇ and GaN(0001), with two interfaces", "formula": "Ga120In26Ti17H18N120O82", "method": "Quenched from the melt with the learned potential PET-MAD, and partly relaxed in r²SCAN with the channel's inner planes held. The barriers use this stack's line-up, HSE06 edges for the channel, and dielectric-dependent PBE0 edges for the vibrating glass. The channel is two mirrored halves, whose backs are capped with hydrogen and face each other across a gap.", "check_against_measurements": {"summary": "Barriers for holes were compared with 18 photoemission values from three groups, mostly of simple oxides on GaN. A change of insulator within one group's values was 0.63 eV off, against 1.03 eV for predicting no change, but among the metal oxides alone it was hardly better than predicting no change. Barriers for electrons failed the same check (1.6 eV off, no better than no change), and oxynitrides, the interface's own dipole and the other properties are unchecked.", "properties": {"barrier for holes": {"bar": "missed, with an error in a change of 0.63 eV, where 0.5 was allowed and predicting no change gives 1.03", "least_change_taken_as_resolved": "0.65 eV"}}, "failed": {"barrier for electrons": "an error in a change of 1.63 eV, against a bar of 0.50 and 1.60 for predicting no change"}}, "known_limit": "Against 12 measured cases on GaN and SiC, ten of this method's conduction edges were within about 0.8 eV, as often high as low. MgO's was about 3 eV too low, and that of an oxide of Al and Ti 1.5 eV too high. So a change in the barrier for electrons between insulators was no better than predicting none.", "caveats": ["By our own rule, a cell is partly crystallised if its cations' strongest Bragg peak is over half a perfect crystal's. Glassy ones have 0.15 to 0.4 of it, and some lie between.", "The hybrid's gaps of these glasses can miss those of real films by about 2 eV either way. Silica's is 9.9 eV against a measured 8.9 (Afanas'ev and Stesmans, 2000), and MgO's barriers on GaN are 2.3 eV for holes and 0.1 for electrons, against a measured 1.2 and 2.8 (Supardan and colleagues, 2019)."], "quench_ps": 13.8, "partly_crystallised": false, "strongest_bragg_peak_of_the_cations": 0.366, "barriers_ev": {"electrons": -0.343, "holes": 1.278}, "r2scan_gap_at_one_k_point_ev": 1.882, "largest_force_left_ev_angstrom": 0.117, "structure_from_learned_potential": {"lattice_angstrom": [[9.567, 5.524, 0.0], [-9.567, 5.524, 0.0], [0.0, 0.0, 46.829]], "sites_fractional": [["Ga", 0.9979, 0.5022, 0.599], ["Ga", 0.1668, 0.8333, 0.6004], ["Ga", 0.0002, 0.0024, 0.6008], ["Ga", 0.1701, 0.335, 0.5983], ["Ga", 0.331, 0.6654, 0.5999], ["Ga", 0.3316, 0.167, 0.5989], ["Ga", 0.499, 0.5008, 0.599], ["Ga", 0.6666, 0.8311, 0.5992], ["Ga", 0.501, 0.0021, 0.5984], ["Ga", 0.6688, 0.3338, 0.5998], ["Ga", 0.8315, 0.6657, 0.5994], ["Ga", 0.8318, 0.1659, 0.5991], ["N", 0.1659, 0.6659, 0.5855], ["N", 0.3337, 0.0014, 0.5853], ["N", 0.1651, 0.1661, 0.585], ["N", 0.3341, 0.501, 0.5847], ["N", 0.4996, 0.8331, 0.5864], ["N", 0.501, 0.3338, 0.5865], ["N", 0.6659, 0.6655, 0.585], ["N", 0.8327, 0.9998, 0.5859], ["N", 0.668, 0.168, 0.5849], ["N", 0.8318, 0.5007, 0.585], ["N", 0.9981, 0.8344, 0.5868], ["N", 0.0003, 0.3337, 0.5862], ["Ga", 0.1668, 0.6666, 0.5441], ["Ga", 0.3331, 0.0, 0.5439], ["Ga", 0.1662, 0.1663, 0.5437], ["Ga", 0.3336, 0.5003, 0.5436], ["Ga", 0.4999, 0.833, 0.5442], ["Ga", 0.5003, 0.3334, 0.5443], ["Ga", 0.6667, 0.6664, 0.5437], ["Ga", 0.8337, 0.0001, 0.5442], ["Ga", 0.6671, 0.1671, 0.5437], ["Ga", 0.833, 0.5001, 0.5437], ["Ga", 0.9999, 0.8337, 0.5446], ["Ga", 0.0001, 0.3335, 0.5442], ["N", 0.0, 0.5, 0.53], ["N", 0.1667, 0.8333, 0.53], ["N", 0.0, 0.0, 0.53], ["N", 0.1667, 0.3333, 0.53], ["N", 0.3333, 0.6667, 0.53], ["N", 0.3333, 0.1667, 0.53], ["N", 0.5, 0.5, 0.53], ["N", 0.6667, 0.8333, 0.53], ["N", 0.5, 0.0, 0.53], ["N", 0.6667, 0.3333, 0.53], ["N", 0.8333, 0.6667, 0.53], ["N", 0.8333, 0.1667, 0.53], ["Ga", 0.0, 0.5, 0.4882], ["Ga", 0.1667, 0.8333, 0.4882], ["Ga", 0.0, 0.0, 0.4882], ["Ga", 0.1667, 0.3333, 0.4882], ["Ga", 0.3333, 0.6667, 0.4882], ["Ga", 0.3333, 0.1667, 0.4882], ["Ga", 0.5, 0.5, 0.4882], ["Ga", 0.6667, 0.8333, 0.4882], ["Ga", 0.5, 0.0, 0.4882], ["Ga", 0.6667, 0.3333, 0.4882], ["Ga", 0.8333, 0.6667, 0.4882], ["Ga", 0.8333, 0.1667, 0.4882], ["N", 0.1667, 0.6667, 0.4746], ["N", 0.3333, 1.0, 0.4746], ["N", 0.1667, 0.1667, 0.4746], ["N", 0.3333, 0.5, 0.4746], ["N", 0.5, 0.8333, 0.4746], ["N", 0.5, 0.3333, 0.4746], ["N", 0.6667, 0.6667, 0.4746], ["N", 0.8333, 1.0, 0.4746], ["N", 0.6667, 0.1667, 0.4746], ["N", 0.8333, 0.5, 0.4746], ["N", 0.0, 0.8333, 0.4746], ["N", 1.0, 0.3333, 0.4746], ["Ga", 0.1667, 0.6667, 0.4328], ["Ga", 0.3333, 1.0, 0.4328], ["Ga", 0.1667, 0.1667, 0.4328], ["Ga", 0.3333, 0.5, 0.4328], ["Ga", 0.5, 0.8333, 0.4328], ["Ga", 0.5, 0.3333, 0.4328], ["Ga", 0.6667, 0.6667, 0.4328], ["Ga", 0.8333, 1.0, 0.4328], ["Ga", 0.6667, 0.1667, 0.4328], ["Ga", 0.8333, 0.5, 0.4328], ["Ga", 0.0, 0.8333, 0.4328], ["Ga", 1.0, 0.3333, 0.4328], ["N", 0.0, 0.5, 0.4191], ["N", 0.1667, 0.8333, 0.4191], ["N", 0.0, 0.0, 0.4191], ["N", 0.1667, 0.3333, 0.4191], ["N", 0.3333, 0.6667, 0.4191], ["N", 0.3333, 0.1667, 0.4191], ["N", 0.5, 0.5, 0.4191], ["N", 0.6667, 0.8333, 0.4191], ["N", 0.5, 0.0, 0.4191], ["N", 0.6667, 0.3333, 0.4191], ["N", 0.8333, 0.6667, 0.4191], ["N", 0.8333, 0.1667, 0.4191], ["Ga", 0.0, 0.5, 0.3773], ["Ga", 0.1667, 0.8333, 0.3773], ["Ga", 0.0, 0.0, 0.3773], ["Ga", 0.1667, 0.3333, 0.3773], ["Ga", 0.3333, 0.6667, 0.3773], ["Ga", 0.3333, 0.1667, 0.3773], ["Ga", 0.5, 0.5, 0.3773], ["Ga", 0.6667, 0.8333, 0.3773], ["Ga", 0.5, 0.0, 0.3773], ["Ga", 0.6667, 0.3333, 0.3773], ["Ga", 0.8333, 0.6667, 0.3773], ["Ga", 0.8333, 0.1667, 0.3773], ["N", 0.1667, 0.6667, 0.3636], ["N", 0.3333, 1.0, 0.3636], ["N", 0.1667, 0.1667, 0.3636], ["N", 0.3333, 0.5, 0.3636], ["N", 0.5, 0.8333, 0.3636], ["N", 0.5, 0.3333, 0.3636], ["N", 0.6667, 0.6667, 0.3636], ["N", 0.8333, 1.0, 0.3636], ["N", 0.6667, 0.1667, 0.3636], ["N", 0.8333, 0.5, 0.3636], ["N", 0.0, 0.8333, 0.3636], ["N", 1.0, 0.3333, 0.3636], ["H", 0.3333, 1.0, 0.3419], ["H", 0.1667, 0.1667, 0.3419], ["H", 0.3333, 0.5, 0.3419], ["H", 0.5, 0.8333, 0.3419], ["H", 0.6667, 0.6667, 0.3419], ["H", 0.6667, 0.1667, 0.3419], ["H", 0.8333, 0.5, 0.3419], ["H", 0.0, 0.8333, 0.3419], ["H", 1.0, 0.3333, 0.3419], ["Ga", 0.9972, 0.4974, 0.0002], ["Ga", 0.1662, 0.8285, 0.0009], ["Ga", 0.9994, 0.9967, 0.9983], ["Ga", 0.1623, 0.329, 0.0002], ["Ga", 0.3304, 0.6628, 0.0004], ["Ga", 0.3323, 0.1649, 0.0], ["Ga", 0.4951, 0.4985, 0.0007], ["Ga", 0.6659, 0.833, 1.0], ["Ga", 0.4996, 0.0012, 0.9998], ["Ga", 0.666, 0.3302, 0.9987], ["Ga", 0.8282, 0.6639, 0.9997], ["Ga", 0.8311, 0.1639, 0.9974], ["N", 0.1653, 0.6631, 0.0142], ["N", 0.3316, 0.9975, 0.0141], ["N", 0.1642, 0.1638, 0.0135], ["N", 0.3293, 0.4969, 0.0142], ["N", 0.4975, 0.8313, 0.0132], ["N", 0.4992, 0.3329, 0.0127], ["N", 0.6629, 0.6646, 0.014], ["N", 0.8344, 0.9977, 0.0127], ["N", 0.6662, 0.1658, 0.0138], ["N", 0.8306, 0.4987, 0.0133], ["N", 0.9971, 0.8282, 0.0132], ["N", 0.9973, 0.3313, 0.0132], ["Ga", 0.1665, 0.6662, 0.0556], ["Ga", 0.3336, 0.9998, 0.0554], ["Ga", 0.1662, 0.166, 0.055], ["Ga", 0.3327, 0.4996, 0.0556], ["Ga", 0.4999, 0.8333, 0.055], ["Ga", 0.5004, 0.3332, 0.0549], ["Ga", 0.6664, 0.6667, 0.0554], ["Ga", 0.834, 0.0003, 0.0546], ["Ga", 0.6672, 0.1668, 0.0549], ["Ga", 0.8328, 0.4998, 0.055], ["Ga", 0.9994, 0.8328, 0.055], ["Ga", 0.9993, 0.3327, 0.0549], ["N", 0.0, 0.5, 0.0691], ["N", 0.1667, 0.8333, 0.0691], ["N", 0.0, 0.0, 0.0691], ["N", 0.1667, 0.3333, 0.0691], ["N", 0.3333, 0.6667, 0.0691], ["N", 0.3333, 0.1667, 0.0691], ["N", 0.5, 0.5, 0.0691], ["N", 0.6667, 0.8333, 0.0691], ["N", 0.5, 0.0, 0.0691], ["N", 0.6667, 0.3333, 0.0691], ["N", 0.8333, 0.6667, 0.0691], ["N", 0.8333, 0.1667, 0.0691], ["Ga", 0.0, 0.5, 0.1109], ["Ga", 0.1667, 0.8333, 0.1109], ["Ga", 0.0, 0.0, 0.1109], ["Ga", 0.1667, 0.3333, 0.1109], ["Ga", 0.3333, 0.6667, 0.1109], ["Ga", 0.3333, 0.1667, 0.1109], ["Ga", 0.5, 0.5, 0.1109], ["Ga", 0.6667, 0.8333, 0.1109], ["Ga", 0.5, 0.0, 0.1109], ["Ga", 0.6667, 0.3333, 0.1109], ["Ga", 0.8333, 0.6667, 0.1109], ["Ga", 0.8333, 0.1667, 0.1109], ["N", 0.1667, 0.6667, 0.1246], ["N", 0.3333, 1.0, 0.1246], ["N", 0.1667, 0.1667, 0.1246], ["N", 0.3333, 0.5, 0.1246], ["N", 0.5, 0.8333, 0.1246], ["N", 0.5, 0.3333, 0.1246], ["N", 0.6667, 0.6667, 0.1246], ["N", 0.8333, 1.0, 0.1246], ["N", 0.6667, 0.1667, 0.1246], ["N", 0.8333, 0.5, 0.1246], ["N", 0.0, 0.8333, 0.1246], ["N", 1.0, 0.3333, 0.1246], ["Ga", 0.1667, 0.6667, 0.1664], ["Ga", 0.3333, 1.0, 0.1664], ["Ga", 0.1667, 0.1667, 0.1664], ["Ga", 0.3333, 0.5, 0.1664], ["Ga", 0.5, 0.8333, 0.1664], ["Ga", 0.5, 0.3333, 0.1664], ["Ga", 0.6667, 0.6667, 0.1664], ["Ga", 0.8333, 1.0, 0.1664], ["Ga", 0.6667, 0.1667, 0.1664], ["Ga", 0.8333, 0.5, 0.1664], ["Ga", 0.0, 0.8333, 0.1664], ["Ga", 1.0, 0.3333, 0.1664], ["N", 0.0, 0.5, 0.1801], ["N", 0.1667, 0.8333, 0.1801], ["N", 0.0, 0.0, 0.1801], ["N", 0.1667, 0.3333, 0.1801], ["N", 0.3333, 0.6667, 0.1801], ["N", 0.3333, 0.1667, 0.1801], ["N", 0.5, 0.5, 0.1801], ["N", 0.6667, 0.8333, 0.1801], ["N", 0.5, 0.0, 0.1801], ["N", 0.6667, 0.3333, 0.1801], ["N", 0.8333, 0.6667, 0.1801], ["N", 0.8333, 0.1667, 0.1801], ["Ga", 0.0, 0.5, 0.2218], ["Ga", 0.1667, 0.8333, 0.2218], ["Ga", 0.0, 0.0, 0.2218], ["Ga", 0.1667, 0.3333, 0.2218], ["Ga", 0.3333, 0.6667, 0.2218], ["Ga", 0.3333, 0.1667, 0.2218], ["Ga", 0.5, 0.5, 0.2218], ["Ga", 0.6667, 0.8333, 0.2218], ["Ga", 0.5, 0.0, 0.2218], ["Ga", 0.6667, 0.3333, 0.2218], ["Ga", 0.8333, 0.6667, 0.2218], ["Ga", 0.8333, 0.1667, 0.2218], ["N", 0.1667, 0.6667, 0.2355], ["N", 0.3333, 1.0, 0.2355], ["N", 0.1667, 0.1667, 0.2355], ["N", 0.3333, 0.5, 0.2355], ["N", 0.5, 0.8333, 0.2355], ["N", 0.5, 0.3333, 0.2355], ["N", 0.6667, 0.6667, 0.2355], ["N", 0.8333, 1.0, 0.2355], ["N", 0.6667, 0.1667, 0.2355], ["N", 0.8333, 0.5, 0.2355], ["N", 0.0, 0.8333, 0.2355], ["N", 1.0, 0.3333, 0.2355], ["H", 0.3333, 1.0, 0.2573], ["H", 0.1667, 0.1667, 0.2573], ["H", 0.3333, 0.5, 0.2573], ["H", 0.5, 0.8333, 0.2573], ["H", 0.6667, 0.6667, 0.2573], ["H", 0.6667, 0.1667, 0.2573], ["H", 0.8333, 0.5, 0.2573], ["H", 0.0, 0.8333, 0.2573], ["H", 1.0, 0.3333, 0.2573], ["O", 0.3011, 0.7801, 0.9115], ["Ti", 0.6317, 0.6498, 0.9414], ["Ti", 0.6512, 0.1694, 0.6617], ["O", 0.4252, 0.8125, 0.8589], ["In", 0.374, 0.8997, 0.8244], ["O", 0.4751, 0.363, 0.857], ["O", 0.966, 0.6147, 0.6877], ["O", 0.3785, 0.3613, 0.8006], ["O", 0.3031, 0.336, 0.6868], ["O", 0.4982, 0.5188, 0.6386], ["O", 0.331, 0.0418, 0.7985], ["O", 0.0018, 0.6618, 0.9149], ["O", 0.5435, 0.7089, 0.9111], ["In", 0.1505, 0.6738, 0.7084], ["In", 0.7714, 0.1499, 0.8214], ["Ti", 0.731, 0.4059, 0.7949], ["In", 0.8174, 0.2723, 0.7279], ["O", 0.8534, 0.0637, 0.7924], ["Ti", 0.5064, 0.4903, 0.8834], ["Ti", 0.1475, 0.3535, 0.7167], ["O", 0.9253, 0.2536, 0.8536], ["Ti", 0.1846, 0.9922, 0.9454], ["O", 0.6544, 0.5428, 0.9105], ["O", 0.6494, 0.8101, 0.9605], ["O", 0.0981, 0.7851, 0.7396], ["O", 0.672, 0.5046, 0.6839], ["O", 0.1931, 0.7294, 0.8015], ["In", 0.6924, 0.1682, 0.9356], ["O", 0.3932, 0.1986, 0.7364], ["O", 0.6823, 0.0408, 0.6869], ["In", 0.8742, 0.4043, 0.8668], ["In", 0.4882, 0.8364, 0.9381], ["In", 0.6561, 0.6927, 0.7246], ["O", 0.6862, 0.3264, 0.6393], ["O", 0.3343, 0.6406, 0.6386], ["O", 0.8383, 0.1581, 0.9595], ["O", 0.1817, 0.3406, 0.961], ["O", 0.8192, 0.3298, 0.6855], ["O", 0.7742, 0.8008, 0.6883], ["In", 0.1433, 0.8763, 0.7806], ["In", 0.2096, 0.9987, 0.7267], ["In", 0.1239, 0.3466, 0.8365], ["O", 0.0747, 0.361, 0.7947], ["O", 0.7835, 0.6468, 0.9603], ["O", 0.5327, 0.4808, 0.7381], ["In", 0.5172, 0.9319, 0.7167], ["Ti", 0.4884, 0.543, 0.8224], ["In", 0.0088, 0.811, 0.8863], ["O", 0.5565, 0.284, 0.7788], ["O", 0.1813, 0.4885, 0.686], ["O", 0.5127, 0.0061, 0.9608], ["O", 0.1281, 0.514, 0.736], ["O", 0.6924, 0.8181, 0.6379], ["O", 0.7394, 0.3182, 0.8268], ["O", 0.1746, 0.8283, 0.6382], ["O", 0.8365, 0.383, 0.7652], ["Ti", 0.82, 0.6996, 0.7932], ["Ti", 0.2898, 0.4745, 0.9381], ["O", 0.4783, 0.5197, 0.9605], ["O", 0.7828, 0.3417, 0.9056], ["In", 0.0612, 0.5255, 0.7768], ["O", 0.3657, 0.949, 0.7488], ["O", 0.9182, 0.5822, 0.7986], ["O", 0.481, 0.6654, 0.8007], ["O", 0.5821, 0.9978, 0.9049], ["Ti", 0.1391, 0.6557, 0.9368], ["O", 0.1237, 0.1512, 0.8282], ["In", 0.8263, 0.9935, 0.6663], ["Ti", 0.8351, 0.509, 0.6644], ["Ti", 0.0409, 0.6798, 0.8342], ["In", 0.919, 0.9685, 0.8344], ["O", 0.6296, 0.1177, 0.7424], ["O", 0.8027, 0.633, 0.6389], ["O", 0.3255, 0.1403, 0.9612], ["O", 0.999, 0.8287, 0.8143], ["O", 0.97, 0.489, 0.638], ["O", 0.799, 0.7251, 0.7572], ["Ti", 0.1724, 0.1695, 0.662], ["Ti", 0.6639, 0.6595, 0.6608], ["O", 0.3211, 0.492, 0.8499], ["Ti", 0.4938, 0.0925, 0.769], ["O", 0.561, 0.0049, 0.7973], ["O", 0.316, 0.6518, 0.9599], ["O", 0.592, 0.8266, 0.7423], ["O", 0.1839, 0.3421, 0.6382], ["In", 0.0548, 0.1808, 0.7738], ["O", 0.1685, 0.8228, 0.8565], ["O", 0.1808, 0.8269, 0.9605], ["O", 0.1716, 0.5183, 0.9149], ["O", 0.0297, 0.9781, 0.9601], ["O", 0.6776, 0.3288, 0.9596], ["O", 0.8239, 0.1629, 0.6394], ["O", 0.5019, 0.6276, 0.6861], ["O", 0.3534, 0.4198, 0.9076], ["In", 0.004, 0.3438, 0.6587], ["O", 0.7554, 0.8009, 0.8103], ["O", 0.509, 0.164, 0.6842], ["O", 0.008, 0.0385, 0.6402], ["O", 0.3069, 0.1613, 0.6381], ["O", 0.7274, 0.9742, 0.8432], ["O", 0.1906, 0.044, 0.6858], ["In", 0.2691, 0.6238, 0.8759], ["O", 0.4236, 0.0765, 0.8515], ["Ti", 0.3495, 0.5241, 0.6622], ["In", 0.6321, 0.8438, 0.8755], ["In", 0.3241, 0.9839, 0.6608], ["O", 0.66, 0.5281, 0.804], ["O", 0.2466, 0.3326, 0.7465], ["In", 0.4859, 0.3338, 0.6986], ["Ti", 0.4157, 0.3436, 0.7611], ["O", 0.199, 0.9783, 0.9062], ["O", 0.0037, 0.5297, 0.9612], ["O", 0.3302, 0.8517, 0.6942], ["O", 0.8804, 0.8837, 0.8754], ["O", 0.9806, 0.2362, 0.7355], ["O", 0.8928, 0.606, 0.8584], ["In", 0.3383, 0.1885, 0.8309], ["In", 0.8061, 0.4988, 0.9337], ["O", 0.1094, 0.0337, 0.7617], ["In", 0.3787, 0.9641, 0.8882], ["In", 0.6456, 0.8696, 0.7854], ["O", 0.0309, 0.1979, 0.6845], ["O", 0.581, 0.6401, 0.857], ["O", 0.0888, 0.5401, 0.8491], ["O", 0.5158, 0.0297, 0.6377]]}, "structure_after_r2scan": {"lattice_angstrom": [[9.567, 5.524, 0.0], [-9.567, 5.524, 0.0], [0.0, 0.0, 46.829]], "sites_fractional": [["Ga", 0.9991, 0.5039, 0.5988], ["Ga", 0.1683, 0.8348, 0.6005], ["Ga", 0.0018, 0.0042, 0.6007], ["Ga", 0.1718, 0.3366, 0.5982], ["Ga", 0.3327, 0.6669, 0.5996], ["Ga", 0.3329, 0.1685, 0.5988], ["Ga", 0.5006, 0.5025, 0.5989], ["Ga", 0.6684, 0.8329, 0.5991], ["Ga", 0.5025, 0.0039, 0.5984], ["Ga", 0.6702, 0.3353, 0.5996], ["Ga", 0.833, 0.667, 0.5992], ["Ga", 0.8329, 0.1672, 0.5991], ["N", 0.1674, 0.6676, 0.5856], ["N", 0.3353, 0.003, 0.5854], ["N", 0.1666, 0.1678, 0.5851], ["N", 0.3358, 0.5025, 0.5847], ["N", 0.5013, 0.8348, 0.5865], ["N", 0.5024, 0.3354, 0.5865], ["N", 0.6674, 0.6671, 0.585], ["N", 0.8344, 0.0015, 0.586], ["N", 0.6694, 0.1696, 0.585], ["N", 0.833, 0.502, 0.585], ["N", 0.9996, 0.836, 0.5869], ["N", 0.0017, 0.3352, 0.5864], ["Ga", 0.167, 0.667, 0.544], ["Ga", 0.3333, 0.0002, 0.5439], ["Ga", 0.1663, 0.1664, 0.5437], ["Ga", 0.3338, 0.5005, 0.5435], ["Ga", 0.5001, 0.8334, 0.5442], ["Ga", 0.5005, 0.3337, 0.5442], ["Ga", 0.6669, 0.6666, 0.5437], ["Ga", 0.8339, 0.0003, 0.5441], ["Ga", 0.6672, 0.1673, 0.5436], ["Ga", 0.8331, 0.5003, 0.5436], ["Ga", 0.0, 0.8339, 0.5446], ["Ga", 0.0002, 0.3336, 0.5441], ["N", 0.0, 0.5, 0.53], ["N", 0.1667, 0.8333, 0.53], ["N", 0.0, 0.0, 0.53], ["N", 0.1667, 0.3333, 0.53], ["N", 0.3333, 0.6667, 0.53], ["N", 0.3333, 0.1667, 0.53], ["N", 0.5, 0.5, 0.53], ["N", 0.6667, 0.8333, 0.53], ["N", 0.5, 0.0, 0.53], ["N", 0.6667, 0.3333, 0.53], ["N", 0.8333, 0.6667, 0.53], ["N", 0.8333, 0.1667, 0.53], ["Ga", 0.0, 0.5, 0.4882], ["Ga", 0.1667, 0.8333, 0.4882], ["Ga", 0.0, 0.0, 0.4882], ["Ga", 0.1667, 0.3333, 0.4882], ["Ga", 0.3333, 0.6667, 0.4882], ["Ga", 0.3333, 0.1667, 0.4882], ["Ga", 0.5, 0.5, 0.4882], ["Ga", 0.6667, 0.8333, 0.4882], ["Ga", 0.5, 0.0, 0.4882], ["Ga", 0.6667, 0.3333, 0.4882], ["Ga", 0.8333, 0.6667, 0.4882], ["Ga", 0.8333, 0.1667, 0.4882], ["N", 0.1667, 0.6667, 0.4746], ["N", 0.3333, 1.0, 0.4746], ["N", 0.1667, 0.1667, 0.4746], ["N", 0.3333, 0.5, 0.4746], ["N", 0.5, 0.8333, 0.4746], ["N", 0.5, 0.3333, 0.4746], ["N", 0.6667, 0.6667, 0.4746], ["N", 0.8333, 1.0, 0.4746], ["N", 0.6667, 0.1667, 0.4746], ["N", 0.8333, 0.5, 0.4746], ["N", 0.0, 0.8333, 0.4746], ["N", 1.0, 0.3333, 0.4746], ["Ga", 0.1667, 0.6667, 0.4328], ["Ga", 0.3333, 1.0, 0.4328], ["Ga", 0.1667, 0.1667, 0.4328], ["Ga", 0.3333, 0.5, 0.4328], ["Ga", 0.5, 0.8333, 0.4328], ["Ga", 0.5, 0.3333, 0.4328], ["Ga", 0.6667, 0.6667, 0.4328], ["Ga", 0.8333, 1.0, 0.4328], ["Ga", 0.6667, 0.1667, 0.4328], ["Ga", 0.8333, 0.5, 0.4328], ["Ga", 0.0, 0.8333, 0.4328], ["Ga", 1.0, 0.3333, 0.4328], ["N", 0.0, 0.5, 0.4191], ["N", 0.1667, 0.8333, 0.4191], ["N", 0.0, 0.0, 0.4191], ["N", 0.1667, 0.3333, 0.4191], ["N", 0.3333, 0.6667, 0.4191], ["N", 0.3333, 0.1667, 0.4191], ["N", 0.5, 0.5, 0.4191], ["N", 0.6667, 0.8333, 0.4191], ["N", 0.5, 0.0, 0.4191], ["N", 0.6667, 0.3333, 0.4191], ["N", 0.8333, 0.6667, 0.4191], ["N", 0.8333, 0.1667, 0.4191], ["Ga", 0.0, 0.5, 0.3773], ["Ga", 0.1667, 0.8333, 0.3773], ["Ga", 0.0, 0.0, 0.3773], ["Ga", 0.1667, 0.3333, 0.3773], ["Ga", 0.3333, 0.6667, 0.3773], ["Ga", 0.3333, 0.1667, 0.3773], ["Ga", 0.5, 0.5, 0.3773], ["Ga", 0.6667, 0.8333, 0.3773], ["Ga", 0.5, 0.0, 0.3773], ["Ga", 0.6667, 0.3333, 0.3773], ["Ga", 0.8333, 0.6667, 0.3773], ["Ga", 0.8333, 0.1667, 0.3773], ["N", 0.1667, 0.6667, 0.3636], ["N", 0.3333, 1.0, 0.3636], ["N", 0.1667, 0.1667, 0.3636], ["N", 0.3333, 0.5, 0.3636], ["N", 0.5, 0.8333, 0.3636], ["N", 0.5, 0.3333, 0.3636], ["N", 0.6667, 0.6667, 0.3636], ["N", 0.8333, 1.0, 0.3636], ["N", 0.6667, 0.1667, 0.3636], ["N", 0.8333, 0.5, 0.3636], ["N", 0.0, 0.8333, 0.3636], ["N", 1.0, 0.3333, 0.3636], ["H", 0.3333, 1.0, 0.3419], ["H", 0.1667, 0.1667, 0.3419], ["H", 0.3333, 0.5, 0.3419], ["H", 0.5, 0.8333, 0.3419], ["H", 0.6667, 0.6667, 0.3419], ["H", 0.6667, 0.1667, 0.3419], ["H", 0.8333, 0.5, 0.3419], ["H", 0.0, 0.8333, 0.3419], ["H", 1.0, 0.3333, 0.3419], ["Ga", 0.9981, 0.4981, 0.0003], ["Ga", 0.1673, 0.8297, 0.0011], ["Ga", 0.0007, 0.9976, 0.9984], ["Ga", 0.1637, 0.33, 0.0002], ["Ga", 0.3314, 0.6635, 0.0007], ["Ga", 0.3331, 0.1654, 0.0], ["Ga", 0.4962, 0.4996, 0.0007], ["Ga", 0.667, 0.834, 0.0004], ["Ga", 0.5009, 0.0023, 0.9999], ["Ga", 0.6669, 0.3308, 0.9987], ["Ga", 0.8292, 0.6649, 0.0001], ["Ga", 0.8323, 0.1649, 0.9975], ["N", 0.1662, 0.6639, 0.0142], ["N", 0.3327, 0.9984, 0.0141], ["N", 0.1654, 0.1648, 0.0134], ["N", 0.3305, 0.4977, 0.0142], ["N", 0.4983, 0.832, 0.0133], ["N", 0.5001, 0.3338, 0.0125], ["N", 0.6638, 0.6653, 0.0141], ["N", 0.8355, 0.9988, 0.0128], ["N", 0.6674, 0.1668, 0.0138], ["N", 0.8315, 0.4994, 0.0133], ["N", 0.9984, 0.8292, 0.0132], ["N", 0.9986, 0.3322, 0.0131], ["Ga", 0.1666, 0.6663, 0.0557], ["Ga", 0.3337, 0.9999, 0.0555], ["Ga", 0.1663, 0.1662, 0.0551], ["Ga", 0.3328, 0.4996, 0.0557], ["Ga", 0.4998, 0.8335, 0.0552], ["Ga", 0.5004, 0.3333, 0.0549], ["Ga", 0.6664, 0.6667, 0.0556], ["Ga", 0.8342, 0.0005, 0.0547], ["Ga", 0.6673, 0.1669, 0.055], ["Ga", 0.8328, 0.4998, 0.0551], ["Ga", 0.9996, 0.833, 0.0551], ["Ga", 0.9994, 0.3327, 0.0549], ["N", 0.0, 0.5, 0.0691], ["N", 0.1667, 0.8333, 0.0691], ["N", 0.0, 0.0, 0.0691], ["N", 0.1667, 0.3333, 0.0691], ["N", 0.3333, 0.6667, 0.0691], ["N", 0.3333, 0.1667, 0.0691], ["N", 0.5, 0.5, 0.0691], ["N", 0.6667, 0.8333, 0.0691], ["N", 0.5, 0.0, 0.0691], ["N", 0.6667, 0.3333, 0.0691], ["N", 0.8333, 0.6667, 0.0691], ["N", 0.8333, 0.1667, 0.0691], ["Ga", 0.0, 0.5, 0.1109], ["Ga", 0.1667, 0.8333, 0.1109], ["Ga", 0.0, 0.0, 0.1109], ["Ga", 0.1667, 0.3333, 0.1109], ["Ga", 0.3333, 0.6667, 0.1109], ["Ga", 0.3333, 0.1667, 0.1109], ["Ga", 0.5, 0.5, 0.1109], ["Ga", 0.6667, 0.8333, 0.1109], ["Ga", 0.5, 0.0, 0.1109], ["Ga", 0.6667, 0.3333, 0.1109], ["Ga", 0.8333, 0.6667, 0.1109], ["Ga", 0.8333, 0.1667, 0.1109], ["N", 0.1667, 0.6667, 0.1246], ["N", 0.3333, 1.0, 0.1246], ["N", 0.1667, 0.1667, 0.1246], ["N", 0.3333, 0.5, 0.1246], ["N", 0.5, 0.8333, 0.1246], ["N", 0.5, 0.3333, 0.1246], ["N", 0.6667, 0.6667, 0.1246], ["N", 0.8333, 1.0, 0.1246], ["N", 0.6667, 0.1667, 0.1246], ["N", 0.8333, 0.5, 0.1246], ["N", 0.0, 0.8333, 0.1246], ["N", 1.0, 0.3333, 0.1246], ["Ga", 0.1667, 0.6667, 0.1664], ["Ga", 0.3333, 1.0, 0.1664], ["Ga", 0.1667, 0.1667, 0.1664], ["Ga", 0.3333, 0.5, 0.1664], ["Ga", 0.5, 0.8333, 0.1664], ["Ga", 0.5, 0.3333, 0.1664], ["Ga", 0.6667, 0.6667, 0.1664], ["Ga", 0.8333, 1.0, 0.1664], ["Ga", 0.6667, 0.1667, 0.1664], ["Ga", 0.8333, 0.5, 0.1664], ["Ga", 0.0, 0.8333, 0.1664], ["Ga", 1.0, 0.3333, 0.1664], ["N", 0.0, 0.5, 0.1801], ["N", 0.1667, 0.8333, 0.1801], ["N", 0.0, 0.0, 0.1801], ["N", 0.1667, 0.3333, 0.1801], ["N", 0.3333, 0.6667, 0.1801], ["N", 0.3333, 0.1667, 0.1801], ["N", 0.5, 0.5, 0.1801], ["N", 0.6667, 0.8333, 0.1801], ["N", 0.5, 0.0, 0.1801], ["N", 0.6667, 0.3333, 0.1801], ["N", 0.8333, 0.6667, 0.1801], ["N", 0.8333, 0.1667, 0.1801], ["Ga", 0.0, 0.5, 0.2218], ["Ga", 0.1667, 0.8333, 0.2218], ["Ga", 0.0, 0.0, 0.2218], ["Ga", 0.1667, 0.3333, 0.2218], ["Ga", 0.3333, 0.6667, 0.2218], ["Ga", 0.3333, 0.1667, 0.2218], ["Ga", 0.5, 0.5, 0.2218], ["Ga", 0.6667, 0.8333, 0.2218], ["Ga", 0.5, 0.0, 0.2218], ["Ga", 0.6667, 0.3333, 0.2218], ["Ga", 0.8333, 0.6667, 0.2218], ["Ga", 0.8333, 0.1667, 0.2218], ["N", 0.1667, 0.6667, 0.2355], ["N", 0.3333, 1.0, 0.2355], ["N", 0.1667, 0.1667, 0.2355], ["N", 0.3333, 0.5, 0.2355], ["N", 0.5, 0.8333, 0.2355], ["N", 0.5, 0.3333, 0.2355], ["N", 0.6667, 0.6667, 0.2355], ["N", 0.8333, 1.0, 0.2355], ["N", 0.6667, 0.1667, 0.2355], ["N", 0.8333, 0.5, 0.2355], ["N", 0.0, 0.8333, 0.2355], ["N", 1.0, 0.3333, 0.2355], ["H", 0.3333, 1.0, 0.2573], ["H", 0.1667, 0.1667, 0.2573], ["H", 0.3333, 0.5, 0.2573], ["H", 0.5, 0.8333, 0.2573], ["H", 0.6667, 0.6667, 0.2573], ["H", 0.6667, 0.1667, 0.2573], ["H", 0.8333, 0.5, 0.2573], ["H", 0.0, 0.8333, 0.2573], ["H", 1.0, 0.3333, 0.2573], ["O", 0.3028, 0.7815, 0.9118], ["Ti", 0.6369, 0.6545, 0.9418], ["Ti", 0.6547, 0.1745, 0.6614], ["O", 0.4273, 0.8151, 0.8592], ["In", 0.3764, 0.9029, 0.8247], ["O", 0.4787, 0.3686, 0.8567], ["O", 0.9704, 0.6193, 0.6878], ["O", 0.3823, 0.3641, 0.8006], ["O", 0.3069, 0.3414, 0.6868], ["O", 0.501, 0.5222, 0.6386], ["O", 0.3337, 0.045, 0.7983], ["O", 0.0033, 0.6624, 0.915], ["O", 0.549, 0.7137, 0.9111], ["In", 0.1555, 0.6807, 0.7084], ["In", 0.7723, 0.1521, 0.8213], ["Ti", 0.7357, 0.4118, 0.7942], ["In", 0.8173, 0.2749, 0.7273], ["O", 0.8518, 0.0701, 0.7909], ["Ti", 0.5144, 0.4954, 0.8837], ["Ti", 0.1542, 0.3621, 0.7166], ["O", 0.9277, 0.2579, 0.853], ["Ti", 0.1847, 0.9926, 0.9455], ["O", 0.6602, 0.5474, 0.9106], ["O", 0.6513, 0.8121, 0.9609], ["O", 0.1025, 0.7921, 0.7395], ["O", 0.6765, 0.5097, 0.6839], ["O", 0.1955, 0.7337, 0.8016], ["In", 0.6934, 0.1699, 0.9356], ["O", 0.3984, 0.2043, 0.7366], ["O", 0.6881, 0.0483, 0.6875], ["In", 0.8771, 0.4078, 0.8668], ["In", 0.4907, 0.8387, 0.9383], ["In", 0.6606, 0.6964, 0.7243], ["O", 0.6891, 0.3302, 0.6392], ["O", 0.3369, 0.6444, 0.6384], ["O", 0.8401, 0.1616, 0.9595], ["O", 0.1857, 0.3429, 0.9609], ["O", 0.8225, 0.3351, 0.6851], ["O", 0.7774, 0.805, 0.6883], ["In", 0.1434, 0.8811, 0.7808], ["In", 0.2145, 0.0062, 0.7269], ["In", 0.1252, 0.35, 0.836], ["O", 0.0768, 0.3658, 0.7942], ["O", 0.7866, 0.649, 0.9605], ["O", 0.5387, 0.4855, 0.7381], ["In", 0.5217, 0.9368, 0.7167], ["Ti", 0.49, 0.5459, 0.8226], ["In", 0.0107, 0.8114, 0.8867], ["O", 0.5605, 0.2873, 0.779], ["O", 0.1846, 0.4932, 0.6858], ["O", 0.5145, 0.0079, 0.9609], ["O", 0.1445, 0.5272, 0.7363], ["O", 0.6945, 0.8222, 0.6381], ["O", 0.7455, 0.3241, 0.826], ["O", 0.1754, 0.8336, 0.6384], ["O", 0.8426, 0.3944, 0.7638], ["Ti", 0.822, 0.7051, 0.7939], ["Ti", 0.2928, 0.4782, 0.9383], ["O", 0.482, 0.5231, 0.9603], ["O", 0.7843, 0.3433, 0.9054], ["In", 0.0657, 0.532, 0.7762], ["O", 0.3701, 0.9554, 0.7483], ["O", 0.9221, 0.5883, 0.7986], ["O", 0.4886, 0.669, 0.8001], ["O", 0.5834, 0.0003, 0.9049], ["Ti", 0.1416, 0.6582, 0.9371], ["O", 0.1261, 0.1553, 0.8283], ["In", 0.8303, 0.9983, 0.6665], ["Ti", 0.8396, 0.5146, 0.6642], ["Ti", 0.0457, 0.6832, 0.8344], ["In", 0.9244, 0.9731, 0.8356], ["O", 0.6346, 0.1195, 0.7435], ["O", 0.8049, 0.6366, 0.6388], ["O", 0.3262, 0.1406, 0.9611], ["O", 0.0022, 0.8337, 0.8149], ["O", 0.9728, 0.4935, 0.6379], ["O", 0.8004, 0.7303, 0.7577], ["Ti", 0.1756, 0.1736, 0.6619], ["Ti", 0.6666, 0.664, 0.6603], ["O", 0.3223, 0.4969, 0.8483], ["Ti", 0.4962, 0.0954, 0.7695], ["O", 0.5626, 0.006, 0.7978], ["O", 0.318, 0.6526, 0.96], ["O", 0.5928, 0.8275, 0.7419], ["O", 0.1879, 0.3465, 0.6381], ["In", 0.0553, 0.1859, 0.7732], ["O", 0.1721, 0.8269, 0.8567], ["O", 0.1818, 0.8279, 0.9607], ["O", 0.1737, 0.5201, 0.915], ["O", 0.0303, 0.9795, 0.9601], ["O", 0.6789, 0.33, 0.9596], ["O", 0.8255, 0.1659, 0.6395], ["O", 0.5059, 0.6307, 0.686], ["O", 0.3599, 0.43, 0.907], ["In", 0.0069, 0.348, 0.6584], ["O", 0.7611, 0.8096, 0.8109], ["O", 0.5128, 0.1683, 0.6844], ["O", 0.0111, 0.0429, 0.6402], ["O", 0.3099, 0.1658, 0.6381], ["O", 0.7358, 0.9814, 0.8442], ["O", 0.1957, 0.0497, 0.686], ["In", 0.2732, 0.6243, 0.8762], ["O", 0.4248, 0.08, 0.8518], ["Ti", 0.3526, 0.5278, 0.6618], ["In", 0.6342, 0.8486, 0.8757], ["In", 0.3273, 0.9882, 0.6607], ["O", 0.6644, 0.5328, 0.8043], ["O", 0.2511, 0.3367, 0.7464], ["In", 0.4897, 0.3389, 0.6984], ["Ti", 0.4199, 0.3488, 0.761], ["O", 0.1999, 0.979, 0.9063], ["O", 0.0066, 0.5307, 0.9612], ["O", 0.3362, 0.8557, 0.6938], ["O", 0.8833, 0.8853, 0.8761], ["O", 0.9865, 0.2477, 0.735], ["O", 0.8961, 0.6097, 0.8583], ["In", 0.3418, 0.1925, 0.8308], ["In", 0.8091, 0.4999, 0.934], ["O", 0.1124, 0.0405, 0.7616], ["In", 0.3785, 0.9652, 0.8884], ["In", 0.6499, 0.8732, 0.7847], ["O", 0.0351, 0.2027, 0.6843], ["O", 0.5823, 0.6441, 0.8569], ["O", 0.0922, 0.5442, 0.8494], ["O", 0.5186, 0.0341, 0.6377]]}, "definitions": "The barrier for holes is the channel's valence edge less the insulator's, and that for electrons is the insulator's conduction edge less the channel's. By our own rule, the glass's valence edge passes over one filled level for every 20 anions, which in oxides usually puts it 0.2 to 0.7 eV under the highest, and with nitrogen can put it further. Its conduction edge passes over up to as many empty levels that are spread over fewer than ten atoms.", "run_times": ["r²SCAN and HSE06 on the channel's crystal (4 atoms): 11 s on 16 vCPUs (Intel Xeon).", "melt, quench and vibrations of the glass with PET-MAD, 6 runs (108 atoms): 738 to 2,748 s each on 4 vCPUs (AMD EPYC, Intel Xeon).", "r²SCAN relaxation of the glass in the DFT code, 6 runs (108 atoms): 266 to 1,177 s each on 16 vCPUs (Intel Xeon).", "levels of the glass in the DFT code, once with HSE06 and twice with dielectric-dependent PBE0, 6 runs (108 atoms): 435 to 688 s each on 16 vCPUs (Intel Xeon).", "melt and quench of the insulator on the channel with PET-MAD, 10 runs (293 atoms): 1,231 to 5,311 s each on 16 vCPUs (AMD EPYC).", "r²SCAN relaxation of the stack in the DFT code, 10 runs (383 atoms): 418 to 805 s each on 16 vCPUs (Intel Xeon)."]}